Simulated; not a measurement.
{"series": "Guests making the same hops into vacancies of amorphous W₂N, in which only the guest changes", "guest": "Zn", "host": "amorphous W₂N", "what": "One Zn atom on a site of W, hopping into a vacancy of that site's element beside it. A real glass needn't diffuse by vacancies, which can close up, above all when it's warm.", "method": "Plane-wave PAW DFT in our DFT code, in neutral cells at the host's own lattice, with a Gaussian smearing of 0.1 eV and no vibrational terms. r²SCAN relaxed the atoms to about 0.025 eV/Å, and ran climbing-image elastic bands to 0.06, at the one k-point (¼, ¼, ¼) and without the program's default test that a top has only one unstable direction. Its energies are single points with a search for lower electronic states, on a shifted 2×2×2 mesh, with a smooth cutoff centred on 510 eV, and are extrapolated to no smearing. PBEsol and RPBE have the same structures, scaled to the host's volume in that functional, with no relaxation or search of their own, so a very low barrier can come out negative. They start from r²SCAN's state, or for a foreign guest from V to Ni afresh, with a moment on it.", "search": "The learned potential PET-MAD-S 1.6 tried 24 random vacancies, each with up to three of its nearest like atoms. 23 stayed open at both ends of a hop with a barrier, and each took its easiest such hop. r²SCAN ran 12 of them for the host's own atom, and these are among those that it confirmed. So they aren't a fair sample of all its sites, and probably favour that atom over a guest. A guest starts from that atom's band. The potential also relaxed three bowed paths for it, and r²SCAN ran the lowest that went another way, if that was about as low. Other neighbours' hops, and the vacancy's way back round the guest, weren't tried.", "definitions": "The substitution energy is that of exchanging a host atom for the guest, with both elements as reservoirs. It and the binding count from any lower state to which the host relaxed once its atom was put back (host_settled_by_eV). A vacancy's formation energy is against its own element too. The binding is positive where the guest makes the vacancy cheaper to form. The barrier is the path's top over its start. The activation over the host's own atom is the guest's barrier, less that atom's on the same hop and less the binding. An element's reference is its crystal, relaxed in each functional: hexagonal close-packed Zn; body-centred cubic W. A rate is (kT/h) exp(−barrier/kT), with that prefactor assumed, for a guest that is already at the start. It ignores the hop back, and so is no rate of diffusion. Neighbours lie within 0.45 Å of the sum of the two covalent radii. Charges and volumes are Bader's, and are null where the program warned of unstable basins at or beside the guest, and for Be, whose charges proved erratic. Moments are Hirshfeld's, and in a host that is otherwise no magnet a small one on the cell alone may be an artefact. atoms_near lists those within 3.6 Å of the guest, by their x, y and z from it in Å. band is at the one k-point, and gives each image's distance of the guest from its start in Å, and its energy in eV. Of the other bands, an unfinished one was usually stopped as too high, so its top is no saddle, and one to no well ends under 0.05 eV below its top. band's_warnings are the program's own codes. estimated_change_at_a_relaxed_volume_eV comes from the pressures and the bulk modulus, and isn't included in any value.", "lab_check": "This sort of host hasn't been checked. In metallic glasses, changes between guests in the main method's mean activation over the host's own atom missed those in measured activation energies of diffusion by 105% of their size.", "known_errors": "Sites differ, and one guest's barriers in one host scatter by a median 60% of their mean. A missed path leaves a barrier too high. Twice as many bowed paths from another seed moved 48 barriers by a mean of 0.000 eV (0.0% of their mean size). Going from the one k-point to the mesh moved 1309 barriers of voids and vacancies by a mean of 0.05 eV (5% of their mean size), and a 3×3×3 mesh then moved 16 voids' barriers by a mean of 0.02 eV (1% of their mean size). VASP's r²SCAN, on the same structures, differed from 23 barriers by a mean of 0.005 eV (0.5% of their mean size). The test of a top's order left 13 voids' barriers unchanged, 12 of them in metallic glasses. Three more, in trial cells of nitrides, gave no comparison, as the repeat found a lower start. No larger cell was tried.", "the_host": {"cells": "3 periodic cells with no surface, chosen from four or five for a low energy and no strong Bragg peak, though so small a cell can be partly ordered or demixed. Learned potentials quenched them from the melt (PET-MAD-S 1.6 at about 300 K/ps), with springs to keep hot anions from pairing. The learned PET-MAD-S 1.6 annealed each briefly and kept whichever of 520 or more local disturbances, swaps of unlike atoms among them, lowered it, and r²SCAN relaxed it to about zero stress. Such a glass can still settle further, and a deposited film can be more porous, less pure or crystalline.", "atoms_in_a_cell": {"N": 36, "W": 72}, "in_r²SCAN_without_spin": {"density_g_cm3": 16.05, "one_cell's_rough_bulk_modulus_GPa": 280, "states_at_the_Fermi_level_per_eV_and_atom": 0.44, "mean_Bader_charges_e": {"N": -1.51, "W": 0.76}}}, "over_the_hops": {"on_W_sites": {"substitution_energy_eV": {"count": 4, "mean": {"r²SCAN": 0.17, "PBEsol": 0.26, "RPBE": 0.26}, "r²SCAN's_range": [-0.04, 0.36], "r²SCAN's_standard_error": 0.1, "methods'_agreement_beyond_0.05_eV": {"on_each_member's_sign": {"agree": 2, "disagree": 0, "too_close_to_tell": 2}, "on_each_pair's_order": {"agree": 4, "disagree": 1, "too_close_to_tell": 1}}}, "binding_to_the_vacancy_eV": {"count": 3, "mean": {"r²SCAN": 0.04, "PBEsol": 0.05, "RPBE": 0.08}, "r²SCAN's_range": [-0.08, 0.19], "r²SCAN's_standard_error": 0.08, "methods'_agreement_beyond_0.05_eV": {"on_each_member's_sign": {"agree": 1, "disagree": 0, "too_close_to_tell": 2}, "on_each_pair's_order": {"agree": 3, "disagree": 0}}}, "barrier_eV": null, "activation_over_the_host's_own_atom_eV": null}}, "hops": [{"hop": 1, "cell": 1, "between_sites_of": "W", "no_barrier": "The guest hardly rests at its start, as its path rises by under 0.05 eV, on the band or in the single points.", "no_binding": "The pair falls from its start with hardly any barrier, so that is no resting place.", "substitution_energy_eV": {"r²SCAN": 0.03, "PBEsol": 0.04, "RPBE": 0.1}, "barrier_of_the_host's_own_atom_eV": {"r²SCAN": 1.27, "PBEsol": 1.15, "RPBE": 1.23}, "vacancy's_formation_energy_with_no_guest_eV": {"r²SCAN": 0.19, "PBEsol": 0.34, "RPBE": 0.08}, "in_r²SCAN": {"with_no_vacancy": {"distance_from_the_site_Å": 0.7, "neighbours": {"W": {"count": 10, "shortest_Å": 2.55, "mean_Å": 2.76}}, "charge_e": -0.14, "volume_Å³": 12.1, "moment_μB": 0.0}, "at_the_start": {"neighbours": {"N": {"count": 1, "shortest_Å": 2.38, "mean_Å": 2.38}, "W": {"count": 8, "shortest_Å": 2.59, "mean_Å": 2.85}}, "charge_e": 0.14, "volume_Å³": 13.7, "moment_μB": 0.0, "atoms_near": "N -0.39 1.36 1.91; N -0.44 -0.36 -2.33; W -1.79 1.25 -1.40; W 1.11 -1.64 -1.74; W 0.53 -0.40 2.56; W 2.61 0.68 -0.58; W 0.75 2.71 -1.03; W 1.44 2.23 1.46; W -2.30 0.52 1.92; W 1.71 -2.30 1.10; N -1.43 -1.23 2.45; W -1.94 -1.74 -2.04; W -1.20 2.98 0.86; W 1.13 0.75 -3.25"}}}, {"hop": 2, "cell": 1, "between_sites_of": "W", "no_barrier": "From both sites the guest relaxed to within 1 Å of one place, so it makes no hop between them.", "substitution_energy_eV": {"r²SCAN": 0.33, "PBEsol": 0.37, "RPBE": 0.42}, "binding_to_the_vacancy_eV": {"r²SCAN": 0.02, "PBEsol": 0.04, "RPBE": 0.08}, "barrier_of_the_host's_own_atom_eV": {"r²SCAN": 1.78, "PBEsol": 1.6, "RPBE": 1.62}, "vacancy's_formation_energy_with_no_guest_eV": {"r²SCAN": 1.09, "PBEsol": 1.42, "RPBE": 1.06}, "in_r²SCAN": {"with_no_vacancy": {"distance_from_the_site_Å": 0.1, "neighbours": {"W": {"count": 11, "shortest_Å": 2.57, "mean_Å": 2.83}}, "charge_e": -0.11, "volume_Å³": 12.7, "moment_μB": 0.0}, "at_the_start": {"neighbours": {"W": {"count": 10, "shortest_Å": 2.58, "mean_Å": 2.89}}, "charge_e": -0.06, "volume_Å³": 14.3, "moment_μB": 0.0, "atoms_near": "W -1.48 1.61 1.37; W 2.19 -1.02 -0.96; W -1.92 -1.32 1.36; W 0.99 1.32 -2.21; W -0.15 -2.71 -0.80; W 0.94 -2.16 1.58; W -0.57 -0.71 -2.84; W 2.57 0.44 1.76; W -0.21 -0.12 3.14; W 0.35 3.24 -0.09; N 2.16 2.56 -0.83; W 0.86 2.39 2.42; W -2.80 -1.85 -1.15"}}}, {"hop": 3, "cell": 2, "between_sites_of": "W", "no_barrier": "From both sites the guest relaxed to within 1 Å of one place, so it makes no hop between them.", "substitution_energy_eV": {"r²SCAN": 0.36, "PBEsol": 0.5, "RPBE": 0.41}, "binding_to_the_vacancy_eV": {"r²SCAN": 0.19, "PBEsol": 0.15, "RPBE": 0.19}, "barrier_of_the_host's_own_atom_eV": {"r²SCAN": 2.74, "PBEsol": 2.79, "RPBE": 2.66}, "vacancy's_formation_energy_with_no_guest_eV": {"PBEsol": 0.62, "RPBE": 0.01}, "in_r²SCAN": {"with_no_vacancy": {"distance_from_the_site_Å": 0.4, "neighbours": {"N": {"count": 1, "shortest_Å": 2.16, "mean_Å": 2.16}, "W": {"count": 10, "shortest_Å": 2.7, "mean_Å": 2.88}}, "charge_e": 0.17, "volume_Å³": 12.7, "moment_μB": 0.0}, "at_the_start": {"neighbours": {"N": {"count": 1, "shortest_Å": 2.12, "mean_Å": 2.12}, "W": {"count": 9, "shortest_Å": 2.67, "mean_Å": 2.86}}, "charge_e": 0.14, "volume_Å³": 13.5, "moment_μB": 0.0, "atoms_near": "N -0.89 0.25 -1.91; W 1.44 -1.80 1.35; W -0.33 2.33 1.29; W 2.12 0.98 1.42; W -1.61 1.92 -1.16; N -0.31 -1.57 2.32; W 2.45 -0.91 -1.06; W -0.09 -1.47 -2.44; W -2.63 0.33 1.49; W 1.33 2.59 -0.95; W 0.10 0.25 3.07; W 0.78 1.07 -3.06; N 1.91 -2.85 -0.33; N -3.23 1.58 -0.01"}}}, {"hop": 4, "cell": 3, "between_sites_of": "W", "no_barrier": "From both sites the guest relaxed to within 1 Å of one place, so it makes no hop between them.", "substitution_energy_eV": {"r²SCAN": -0.04, "PBEsol": 0.13, "RPBE": 0.12}, "binding_to_the_vacancy_eV": {"r²SCAN": -0.08, "PBEsol": -0.03, "RPBE": -0.04}, "barrier_of_the_host's_own_atom_eV": {"r²SCAN": 0.93, "PBEsol": 0.78, "RPBE": 0.89}, "vacancy's_formation_energy_with_no_guest_eV": {"PBEsol": 1.9, "RPBE": 1.42}, "in_r²SCAN": {"with_no_vacancy": {"distance_from_the_site_Å": 0.1, "neighbours": {"W": {"count": 11, "shortest_Å": 2.61, "mean_Å": 2.84}}, "charge_e": -0.16, "volume_Å³": 13.2, "moment_μB": 0.0}, "at_the_start": {"neighbours": {"W": {"count": 8, "shortest_Å": 2.57, "mean_Å": 2.74}}, "charge_e": -0.16, "volume_Å³": 14.7, "moment_μB": 0.0, "atoms_near": "W -0.48 -2.52 -0.10; W 1.68 2.04 0.18; W 0.45 1.41 -2.24; W -1.67 -0.94 1.91; W -1.15 1.81 1.70; W -0.74 -1.03 -2.44; W 1.90 -1.67 1.28; W 2.78 -0.12 -1.04; N 0.19 3.00 -0.96; N -2.55 2.15 -0.58"}}}], "run_times": ["r²SCAN relaxations and elastic bands in our DFT code, for a hop into a vacancy, 6 runs (107 atoms): 21 to 108 s each on one H200.", "searches for lower electronic states, and single points in r²SCAN, PBEsol and RPBE, in our DFT code, 11 runs (107 to 108 atoms): 29 to 92 s each on one H200.", "a search for paths on the learned potential PET-MAD-S 1.6, 4 runs (107 atoms): 112 to 728 s each on 4 vCPUs (AMD EPYC).", "r²SCAN relaxations in our DFT code, of a guest on the host's site, 4 runs (108 atoms): 148 to 314 s each on 8 vCPUs (AMD EPYC).", "searches for lower electronic states, and single points in r²SCAN, PBEsol and RPBE, in our DFT code, 4 runs (108 atoms): 605 to 811 s each on 16 vCPUs (AMD EPYC, Intel Xeon).", "r²SCAN relaxations and elastic bands in our DFT code, for a hop into a vacancy, 2 runs (107 atoms): 254 to 298 s each on 16 vCPUs (AMD EPYC, Intel Xeon).", "r²SCAN relaxation of an element's crystal in our DFT code, 2 runs (1 to 2 atoms): 9 s each on 8 vCPUs (AMD EPYC).", "PBEsol relaxation of an element's crystal in our DFT code, 2 runs (1 to 2 atoms): 6 to 7 s each on 8 vCPUs (AMD EPYC).", "RPBE relaxation of an element's crystal in our DFT code, 2 runs (1 to 2 atoms): 7 to 8 s each on 8 vCPUs (AMD EPYC)."]}